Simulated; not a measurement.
{"formula": "Sc2Pt4InSi", "space_group": "Amm2", "property": "orbital make-up of the electronic states", "method": {"name": "r²SCAN, with Löwdin's projections of the states", "program": "our DFT code", "known_error": "In our tests on 61 crystals, our DFT code and VASP agreed within 0.05 eV on a centre and 1 point on a share nine times in ten, but another choice of orbitals often changes a share by 10 to 60% of itself, and typically moves a centre by 0.1 eV, or by 0.3 for an early metal's d and 0.7 for a metal's p."}, "notes": ["Our DFT code projects the states on free atoms' orbitals, made orthogonal by Löwdin's method, and our own script averages over energy, so counts and shares are approximate.", "A shell's centre is the mean energy of the middle 80% of its filled states, over all its element's atoms, and its marks are the means around their 10% and 90% points. Its count includes its share of the bonds, so a formally empty shell has one too.", "Energies are from the Fermi level, and states are counted down to −12 eV, or −17 for Sc 3d, In 5s, In 5p and Si 3p. A shell may have gaps between its marks, so its centre is a mean and needn't be a level. Weight in a distant band can pull a mark far out, and the centre too.", "Densities of states are of both spins, and are converged to about 5%, except beside narrow peaks and in dips. Those at the Fermi level are averaged over about 0.1 eV, so beside a steep edge they take in its tail.", "The rest of the states lies in shells that aren't named, such as most elements' outer s, or in no orbital, as between the atoms. Most metals' empty p shells aren't projected on, so their neighbours' counts and shares take in part of that weight.", "The d shell of Sc is wide enough to take in part of the neighbours' states, so its weight in the filled states and at the Fermi level can be too high.", "These states are calculated without spin–orbit coupling, which would split In 5p and Pt 5d."], "structure": {"cell": {"a": 7.337, "b": 3.449, "c": 10.834}, "sites": [["Sc", "2a", 0, 0, 0], ["Sc", "2b", 0.5, 0, 0.061], ["Pt", "4c", 0.2243, 0, 0.6515], ["Pt", "4c", 0.3114, 0, 0.3972], ["In", "2a", 0, 0, 0.2721], ["Si", "2b", 0.5, 0, 0.7878]], "relaxed_in": "r²SCAN", "starting_structure": "a calculated one from the Open Quantum Materials Database"}, "values": {"filled_shells": {"Sc 3d": {"electrons_per_atom": 1.8, "centre_eV": -2.64, "lower_mark_eV": -5.7, "upper_mark_eV": -0.4}, "Pt 5d": {"electrons_per_atom": 9.0, "centre_eV": -3.62, "lower_mark_eV": -5.5, "upper_mark_eV": -1.8}, "In 5s": {"electrons_per_atom": 1.2, "centre_eV": -6.47, "lower_mark_eV": -8.7, "upper_mark_eV": -1.4}, "In 5p": {"electrons_per_atom": 2.4, "centre_eV": -3.69, "lower_mark_eV": -7.0, "upper_mark_eV": -0.7}, "Si 3p": {"electrons_per_atom": 2.8, "centre_eV": -4.58, "lower_mark_eV": -7.0, "upper_mark_eV": -0.8}}, "states_at_the_fermi_level_per_eV_per_atom": 0.24, "mean_states_per_eV_per_atom_in_ranges_from_the_fermi_level": {"−1.5 to 0 eV": 0.46, "−0.3 to 0 eV": 0.34, "0 to 0.3 eV": 0.23, "0 to 1.5 eV": 0.43}, "shares_at_the_fermi_level_percent": {"Sc 3d": 32, "Pt 5d": 25, "In 5p": 14, "Si 3p": 11, "In 5s": 2, "the rest": 16}, "states_at_the_fermi_level_per_eV_per_atom_of_its_element": {"Sc 3d": 0.31, "Pt 5d": 0.12, "In 5s": 0.033, "In 5p": 0.28, "Si 3p": 0.21}}, "ground_state": {"method": "r²SCAN", "program": "our DFT code", "energy_above_hull_meV_per_atom": 104, "magnetic_order": "none"}, "notes_on_the_results": {"notes": ["Within 1.5 eV of the Fermi level the density of states, per eV and atom and averaged over about 0.1 eV, is highest (0.80) at +1.15 eV. Within 1.5 eV of the Fermi level it is lowest (0.23) at +0.05 eV."]}, "run_times": {"this_property": ["Our DFT code, r²SCAN single point with density of states (8 atoms, 605 k-points, 3,600-point k-mesh for the density of states): 40 s on 16 vCPUs (AMD EPYC)."]}}